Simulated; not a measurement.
{"formula": "Tl4YCl7", "space_group": "C2/m", "property": "electric field gradients and quadrupole couplings", "method": {"name": "r²SCAN+rVV10", "program": "dft", "known_error": "In our tests on 74 crystals, 83 quadrupole couplings of various elements lay typically 10% from the measured ones, and within 25% four times in five, though small ones can be far off."}, "notes": ["The gradients are for atoms at rest. Vzz is the tensor's principal value of largest size. A coupling is the size of eQVzz/h, for the isotope's tabulated quadrupole moment Q (Stone, IAEA, INDC(NDS)-0833, 2021). A site's number counts its element's sites in the structure's order.", "Spin–orbit coupling is left out, which can move the gradients at and beside Tl. In our tests it moved some heavy elements' by next to nothing, and Bi's in Bi₂Se₃ by over half.", "We haven't compared a gradient at Tl1 and Tl2 with measurement, so the known error doesn't cover it.", "The remaining notes are on the crystal's structure and ground state.", "The gap of a halide in r²SCAN+rVV10 is typically 25 to 35% too narrow, by our tests.", "With spin–orbit coupling a gap in r²SCAN+rVV10 is usually too narrow, so it needn't be nearer the real one than the gap without."], "caution": "The crystal's structure or ground state is in some doubt; see the notes after the results.", "values": {"sites": {"Tl1": {"Vzz_1e21_V_per_m2": 12.6, "asymmetry": 0.24}, "Tl2": {"Vzz_1e21_V_per_m2": -17.9, "asymmetry": 0.46}, "Y": {"Vzz_1e21_V_per_m2": 5.64, "asymmetry": 0.57}, "Cl1": {"Vzz_1e21_V_per_m2": 5.42, "asymmetry": 0.32, "Vzz_axis": "along b (towards a neighbouring Y)", "isotope": "35Cl", "quadrupole_coupling_size_MHz": 10.7, "highest_NQR_line_MHz": 5.45}, "Cl2": {"Vzz_1e21_V_per_m2": -3.38, "asymmetry": 0.13, "Vzz_axis": "at 89° to its shortest bond (to Y)", "isotope": "35Cl", "quadrupole_coupling_size_MHz": 6.68, "highest_NQR_line_MHz": 3.35}, "Cl3": {"Vzz_1e21_V_per_m2": -3.33, "asymmetry": 0.14, "Vzz_axis": "at 88° to its shortest bond (to Y)", "isotope": "35Cl", "quadrupole_coupling_size_MHz": 6.58, "highest_NQR_line_MHz": 3.3}, "Cl4": {"Vzz_1e21_V_per_m2": 1.87, "asymmetry": 0.3, "Vzz_axis": "towards a neighbouring Tl", "isotope": "35Cl", "quadrupole_coupling_size_MHz": 3.7, "highest_NQR_line_MHz": 1.88}}}, "structure": {"cell": {"a": 19.876, "b": 5.243, "c": 7.209, "beta": 104.93}, "sites": [["Tl", "4i", 0.3042, 0, 0.7767], ["Tl", "4i", 0.4169, 0, 0.3673], ["Y", "2a", 0, 0, 0], ["Cl", "2b", 0, 0.5, 0], ["Cl", "4i", 0.0752, 0, 0.3545], ["Cl", "4i", 0.1174, 0, 0.8949], ["Cl", "4i", 0.2733, 0, 0.338]], "relaxed_in": "r²SCAN+rVV10", "starting_structure": "a calculated one from the Alexandria database"}, "ground_state": {"method": "r²SCAN+rVV10", "program": "dft", "energy_above_hull_meV_per_atom": 62, "magnetic_order": "none"}, "notes_on_the_results": {"notes": ["By Löwdin's projections, Cl1's p orbital along the axis of Vzz holds 1.75 electrons, and the two across it 1.85 each on average; Cl2's p orbital along the axis of Vzz holds 1.87 electrons, and the two across it 1.80 each on average; Cl3's p orbital along the axis of Vzz holds 1.85 electrons, and the two across it 1.80 each on average. These counts move charge from anions to cations, so they compare only between sites with like neighbours, and to about 0.03 electron. In our tests an imbalance of under 0.2 electron followed the gradient poorly.", "The remaining notes are on the crystal's structure and ground state.", "The crystal's strongest bonds, judged by their lengths, formed layers before its relaxation, and now form a three-dimensional network."]}, "run_times": {"this_property": ["r²SCAN+rVV10 single point with electric field gradients (12 atoms, 135 k-points): 14 s on 16 vCPUs (Intel Xeon).", "r²SCAN+rVV10 single point (12 atoms, 135 k-points): 14 s on 16 vCPUs (Intel Xeon).", "Together these used 7.5 vCPU-minutes."]}}